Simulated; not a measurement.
{"formula": "C8H10N4OS2", "space_group": "P2_1", "property": "band gap under pressure", "method": {"name": "r²SCAN+rVV10, from cells of slightly less and more volume with the shape and atoms relaxed, at 0 K", "program": "dft", "known_error": "In our tests of r²SCAN on nine mostly stiff crystals without moments, the gap's dE/d ln V was on average 1.0 eV from the measured one and its dE/dP 7 meV per GPa, though a soft crystal's error per GPa can be many times that."}, "notes": ["Its molecules, chains or layers are only weakly bound to one another, so the modulus, and any slope per GPa, is rough."], "caution": "The crystal's structure or ground state is in some doubt; see the notes after the results.", "values": {"gap_slope_with_pressure_meV_per_GPa": -129, "gap_slope_with_log_volume_eV": 1.63, "least_direct_gap_slope_with_log_volume_eV": 1.63, "hydrostatic_bulk_modulus_GPa": 12.6}, "structure": {"cell": {"a": 3.837, "b": 6.358, "c": 20.817, "beta": 92.53}, "sites": [["C", "2a", 0.0474, 0, 0.3065], ["C", "2a", 0.0836, 0.8593, 0.4182], ["C", "2a", 0.085, 0.5583, 0.8564], ["C", "2a", 0.1637, 0.8364, 0.354], ["C", "2a", 0.2375, 0.3247, 0.2102], ["C", "2a", 0.317, 0.5376, 0.4393], ["C", "2a", 0.4097, 0.5188, 0.3756], ["C", "2a", 0.4377, 0.2652, 0.9334], ["H", "2a", 0.0413, 0.5014, 0.5652], ["H", "2a", 0.0382, 0.4341, 0.2252], ["H", "2a", 0.3249, 0.8494, 0.2366], ["H", "2a", 0.2428, 0.2556, 0.9698], ["H", "2a", 0.3454, 0.3801, 0.1657], ["H", "2a", 0.4418, 0.3099, 0.2478], ["H", "2a", 0.3856, 0.8963, 0.0564], ["H", "2a", 0.3759, 0.4116, 0.4732], ["H", "2a", 0.4509, 0.8818, 0.6406], ["H", "2a", 0.4189, 0.6173, 0.0684], ["O", "2a", 0.1336, 0.6497, 0.6787], ["N", "2a", 0.0899, 0.1155, 0.199], ["N", "2a", 0.1514, 0.9658, 0.2461], ["N", "2a", 0.1598, 0.7085, 0.4612], ["N", "2a", 0.3337, 0.6688, 0.3327], ["S", "2a", 0.1457, 0.7204, 0.9178], ["S", "2a", 0.2312, 0.2945, 0.8549]], "relaxed_in": "r²SCAN+rVV10", "starting_structure": "a measured one from the Crystallography Open Database"}, "ground_state": {"method": "r²SCAN+rVV10", "program": "dft", "energy_above_hull_meV_per_atom": 255, "band_gap_eV": 1.53, "magnetic_order": "none"}, "notes_on_the_results": {"notes": ["With 2% less and more volume (steps of 0.02 in ln V), and the shape and atoms relaxed, the pressure changes by +0.27 and −0.23 GPa, which is a bulk modulus of 12.6 GPa. Each 1% of volume changes a by 0.50%, b by 0.37% and c by 0.12%, and the angles too.", "The r²SCAN+rVV10 gap changes by −33 meV when squeezed and by +32 meV when stretched, so dE/d ln V is 1.63 eV and dE/dP is −128.8 meV per GPa.", "The gap stays direct, so the least direct gap has nearly the same slope.", "The remaining notes are on the crystal's structure and ground state.", "Its volume ends 7% smaller and its cell's a ends 6% shorter than in the measured structure from which it began. The calculation leaves out thermal and zero-point expansion.", "In our tests on crystals of molecules, so narrow a gap in r²SCAN+rVV10 was typically 25 to 40% narrower than HSE06's, which may itself be too narrow."]}, "run_times": {"this_property": ["r²SCAN+rVV10 relaxation in a fixed cell, 9 runs (50 atoms, 80 k-points): from 21 s (1 step) to 2.2 min (11 steps) on 16 vCPUs, summing to 11 min.", "r²SCAN+rVV10 single point with band energies, 3 runs (50 atoms, 18 k-points, bands at 38 k-points): 17 to 23 s each on 16 vCPUs (Intel Xeon), summing to 58 s.", "Together these used 3.1 vCPU-hours."]}}